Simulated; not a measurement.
{"conductor": "Cu (fcc)", "boundary": "Σ13 (431)[-111] symmetric tilt boundary", "disorientation_deg": 27.8, "guest": "O", "series": ["The resistance that guests add to the Σ13 (431)[-111] symmetric tilt boundary of Cu (fcc)", "The resistance that O adds to conductors' grain boundaries"], "method": "Landauer transmission at zero bias between two semi-infinite perfect crystals, from plane-wave PAW DFT in our DFT code, in r²SCAN, PBEsol and LAK (the meta-GGA of Lebeda, Aschebrock and Kümmel), all on one structure. The junction's potential comes from a slab of 138 atoms, with about 15 Å or more of each crystal, k-points that span 38 Å or more, a Gaussian smearing of 0.1 eV and no search for lower electronic states. Each crystal's potential comes from a bulk run of its own. The plane waves fade out smoothly around 540 eV in r²SCAN, 510 eV in PBEsol and 570 eV in LAK. The conductance per area, G, is averaged over the electrons' energies at 300 K, with the atoms at rest, and is summed over 391 inequivalent k-points in r²SCAN, which the program refined. With G₁ and G₂ the perfect crystals' ballistic conductances, the specific resistance is 1/G − (1/G₁ + 1/G₂)/2, a formula that takes the arriving electrons' directions to be randomised. 1 fΩ m² is 10⁻¹⁵ Ω m². Those sizes and methods are of the cell with 3.07 guests per nm². The clean boundary has the same cutoffs, in its own repeat.", "structure_found_by": "The clean boundary is flat, ordered and at 0 K. 692 trials on interatomic potentials, ranked by the learned potential PET-MAD, proposed its forms. r²SCAN relaxed the best in a periodic bicrystal, whose boundaries are about 12 Å apart, and this is the lowest that ended soundly, or the simplest that ties with it. It was then set between two perfect crystals at r²SCAN's lattice, which were held at the offset of that bicrystal's grains, and r²SCAN relaxed the 19 Å between them again, in a slab with about 7 Å or more of each. At 1.02 guests per nm², a learned potential proposed the guest's sites, r²SCAN relaxed 7 of them, and the lowest sound one was taken. Each denser cell starts from that site in a smaller repeat, with no new search, so it needn't be the lowest form at its coverage, and whether it would form wasn't calculated. Every cell was relaxed as a bicrystal with guests at one of its two boundaries, whose grains could part and slide, and then between perfect crystals as the clean one was. The guests are an ordered array, and not a random one. The dilute guest had no moment over 0.1 μB, so no cell has spin.", "tests": "On 15 ordered grain boundaries in 11 conductors, 25 Å of each crystal in the slab changed the resistance by at most 0.5%. Relaxing a region about 10 Å thicker around each of those boundaries changed its resistance by at most 2%. As a second code, SIESTA with TBtrans repeated 200 of our smaller ordered boundaries in PBEsol, on the same structures and by the same formula. Of those, 95 had a guest, and 183 were drawn at random. It gave no result on 2 more. Our DFT code's whole resistance differed from SIESTA's by a median 1.3%, and by at most 20%. In seven null tests, in which the guest was the host's own atom in a shaken supercell, the resistance came within 1.5% of the clean boundary's, and our margin for a real change is twice that. Without the refined run, what the guests add in the main method moved by a median 0.2% of the clean boundary's resistance, and by at most 3%, in 51 cells of 19 cases. A null test at copper's coherent twin was then 3.6% off, so without that run the margin is 7% at a boundary that reflects under a tenth.", "lab_check": "We found no usable measurement of what a known amount of an impurity adds to a boundary's resistance. On elemental metals' clean boundaries this method missed its lab check, as in earlier studies, since real polycrystals resisted up to several times as much.", "the_dilute_site": {"about": "In r²SCAN, PBEsol and RPBE, on r²SCAN's structures, scaled to each method's lattice, at a fixed length and at 0 K. A negative energy favours the boundary over the guest's lowest site in the bulk. In 20 tests, twice the area moved such an energy by about 0.04 eV on average (3 to 6% of the mean size), and by 0.2 eV at most. The lab check above isn't of these energies.", "sort": "in place of Cu", "distance_from_the_boundary's_plane_A": 0.0, "segregation_energy_eV": {"r²SCAN": -1.21, "PBEsol": -1.24, "RPBE": -1.05}}, "by_coverage": [{"guests_per_nm2": 1.02, "guests'_spacing_along_their_rows_and_between_those_A": [9.8, 10.0], "doubts": ["Some of these results are doubtful; see the notes after them."], "results": {"r²SCAN": {"specific_resistance_fOhm_m2": 0.281, "conductance_per_fOhm_m2": 0.8734, "perfect_crystal's_ballistic_conductance_per_fOhm_m2": 1.16, "percent_of_channels_reflected": 24.5, "program's_estimate_of_the_k_sum's_error_in_the_conductance_percent": 0.6}, "PBEsol": {"specific_resistance_fOhm_m2": 0.28, "conductance_per_fOhm_m2": 0.8751, "perfect_crystal's_ballistic_conductance_per_fOhm_m2": 1.16, "percent_of_channels_reflected": 24.5, "program's_estimate_of_the_k_sum's_error_in_the_conductance_percent": 0.6}, "LAK": {"specific_resistance_fOhm_m2": 0.287, "conductance_per_fOhm_m2": 0.8678, "perfect_crystal's_ballistic_conductance_per_fOhm_m2": 1.16, "percent_of_channels_reflected": 24.9, "program's_estimate_of_the_k_sum's_error_in_the_conductance_percent": 0.6}}, "clean_boundary's_specific_resistance_fOhm_m2": {"r²SCAN": 0.141, "PBEsol": 0.141, "LAK": 0.146}, "added_resistance_fOhm_m2": {"r²SCAN": 0.14, "PBEsol": 0.139, "LAK": 0.14}, "added_as_percent_of_the_clean": {"r²SCAN": 99, "PBEsol": 99, "LAK": 96}, "agreement": "All 3 methods with a value have it raise the resistance, by 96% to 99%.", "in_r²SCAN": {"guest's_neighbours_within_1.25_times_its_shortest_bonds_A": {"Cu": [1.97, 1.99, 2.01, 2.01, 2.28]}, "widening_over_the_clean_boundary_A": -0.05, "grains'_slide_from_the_start_A": 0.0, "largest_change_in_a_distance_under_3.5_A_from_the_start_A": 0.03, "guest's_Bader_charge_e": -1.1}, "notes_on_the_results": {"doubts": ["In r²SCAN and PBEsol and LAK this cell or the clean one lacks the second, refined self-consistent run, so their difference is less sure."]}}, {"guests_per_nm2": 3.07, "guests'_spacing_along_their_rows_and_between_those_A": [5.7, 5.8], "doubts": ["Some of these results are doubtful; see the notes after them."], "results": {"r²SCAN": {"specific_resistance_fOhm_m2": 0.618, "conductance_per_fOhm_m2": 0.674, "perfect_crystal's_ballistic_conductance_per_fOhm_m2": 1.16, "percent_of_channels_reflected": 41.7, "program's_estimate_of_the_k_sum's_error_in_the_conductance_percent": 0.5}, "PBEsol": {"specific_resistance_fOhm_m2": 0.617, "conductance_per_fOhm_m2": 0.6751, "perfect_crystal's_ballistic_conductance_per_fOhm_m2": 1.16, "percent_of_channels_reflected": 41.7, "program's_estimate_of_the_k_sum's_error_in_the_conductance_percent": 0.5}, "LAK": {"specific_resistance_fOhm_m2": 0.626, "conductance_per_fOhm_m2": 0.6699, "perfect_crystal's_ballistic_conductance_per_fOhm_m2": 1.15, "percent_of_channels_reflected": 41.9, "program's_estimate_of_the_k_sum's_error_in_the_conductance_percent": 0.5}}, "clean_boundary's_specific_resistance_fOhm_m2": {"r²SCAN": 0.141, "PBEsol": 0.141, "LAK": 0.146}, "added_resistance_fOhm_m2": {"r²SCAN": 0.477, "PBEsol": 0.476, "LAK": 0.479}, "added_as_percent_of_the_clean": {"r²SCAN": 337, "PBEsol": 338, "LAK": 327}, "agreement": "All 3 methods with a value have it raise the resistance, by 327% to 338%.", "in_r²SCAN": {"guest's_neighbours_within_1.25_times_its_shortest_bonds_A": {"Cu": [1.95, 1.96, 1.98, 1.98]}, "widening_over_the_clean_boundary_A": -0.18, "grains'_slide_from_the_start_A": 0.01, "largest_change_in_a_distance_under_3.5_A_from_the_start_A": 0.29, "guest's_Bader_charge_e": -1.09}, "notes_on_the_results": {"doubts": ["In r²SCAN and PBEsol and LAK this cell or the clean one lacks the second, refined self-consistent run, so their difference is less sure."]}}], "the_boundary": {"about": "In r²SCAN, for the clean boundary in the periodic bicrystal. A bond joins atoms within 3.05 Å. An atom is disturbed if its neighbours lie, as a root mean square, over a tenth of the shortest bond from their places in either grain.", "lattice_constants_A": [3.576, 3.576, 3.576], "energy_J_m2": 0.94, "excess_volume_A3_per_A2": 0.28, "repeat's_area_A2": 32.6, "the_boundary's_plane_is": "a mirror", "disturbed_atoms_per_nm2": 36.8, "net_bonds_missing_per_nm2": 24.5, "shortest_distances_A": {"bicrystal": {"Cu–Cu": 2.29}, "bulk": {"Cu–Cu": 2.53}}}, "structure_at_3.07_guests_per_nm2": {"guest's_place_among_the_atoms_between_counted_from_0": 24, "repeat_in_the_plane_A": [[6.1932, 0.0, 0.0], [2.0644, 5.2632, 0.0]], "lower_crystal": {"fills_the_heights_below_A": 2.94, "vectors_A": [[2.0644, 5.2632, 0.0], [-6.1932, 0.0, 0.0], [-2.0644, 1.417, 0.3506]], "atoms_A": [["Cu", 6.19, 4.546, 5.921]]}, "atoms_between_A": [["Cu", 2.06, 3.737, 3.113], ["Cu", 6.188, 5.154, 3.464], ["Cu", 2.062, 1.311, 3.809], ["Cu", 6.188, 2.726, 4.168], ["Cu", 4.123, 4.143, 4.513], ["Cu", 6.188, 0.3, 4.862], ["Cu", 4.128, 1.712, 5.226], ["Cu", 2.056, 3.131, 5.561], ["Cu", 6.185, 4.548, 5.925], ["Cu", 2.066, 0.707, 6.251], ["Cu", 6.185, 2.123, 6.63], ["Cu", 4.116, 3.533, 6.963], ["Cu", 2.058, 4.96, 7.301], ["Cu", 4.14, 1.099, 7.707], ["Cu", 2.05, 2.524, 8.008], ["Cu", 6.158, 3.94, 8.394], ["Cu", 2.065, 0.127, 8.674], ["Cu", 6.204, 1.498, 9.113], ["Cu", 4.103, 2.898, 9.421], ["Cu", 2.011, 4.339, 9.696], ["Cu", 4.124, 0.507, 10.206], ["Cu", 2.051, 1.953, 10.524], ["Cu", 6.127, 3.311, 10.84], ["Cu", 4.03, 4.767, 10.968], ["O", 4.629, 0.656, 12.117], ["Cu", 1.984, 3.861, 12.117], ["Cu", 4.089, 2.527, 12.117], ["Cu", 6.531, 1.13, 12.119], ["Cu", 4.031, 4.768, 13.266], ["Cu", 6.127, 3.312, 13.395], ["Cu", 2.052, 1.954, 13.711], ["Cu", 4.125, 0.508, 14.028], ["Cu", 2.012, 4.341, 14.538], ["Cu", 4.104, 2.9, 14.814], ["Cu", 6.205, 1.5, 15.121], ["Cu", 2.067, 0.129, 15.56], ["Cu", 6.159, 3.942, 15.84], ["Cu", 2.051, 2.526, 16.227], ["Cu", 4.141, 1.101, 16.528], ["Cu", 2.059, 4.962, 16.933], ["Cu", 4.117, 3.536, 17.272], ["Cu", 6.186, 2.125, 17.604], ["Cu", 2.067, 0.709, 17.983], ["Cu", 6.186, 4.55, 18.31], ["Cu", 2.057, 3.133, 18.673], ["Cu", 4.129, 1.714, 19.008], ["Cu", 6.189, 0.302, 19.372], ["Cu", 4.124, 4.146, 19.721], ["Cu", 6.189, 2.728, 20.066], ["Cu", 2.063, 1.313, 20.425], ["Cu", 6.189, 5.156, 20.77], ["Cu", 2.061, 3.74, 21.121]], "upper_crystal": {"fills_the_heights_above_A": 21.294, "vectors_A": [[-2.0644, -5.2632, 0.0], [6.1932, 0.0, 0.0], [2.0644, -1.417, 0.3506]], "atoms_A": [["Cu", 6.191, 4.549, 18.314]]}}, "run_times": ["r²SCAN relaxation between two leads, in our DFT code (92 atoms): 11 s on one H200.", "r²SCAN relaxation of a bicrystal and its third vector, in our DFT code, 2 runs (204 atoms): 62 to 470 s each on 32 vCPUs (AMD EPYC, AMD EPYC 9755).", "r²SCAN relaxation between two leads, in our DFT code, 2 runs (92 to 276 atoms): 163 to 760 s each on 32 vCPUs (AMD EPYC).", "r²SCAN transmission in our DFT code (414 atoms): 586 s on one H100.", "PBEsol transmission in our DFT code (414 atoms): 533 s on one H100.", "LAK transmission in our DFT code (414 atoms): 666 s on one H100.", "r²SCAN transmission in our DFT code, 2 runs (138 atoms): 1,553 to 1,652 s each on 32 vCPUs (AMD EPYC, Intel Xeon).", "PBEsol transmission in our DFT code, 2 runs (138 atoms): 1,931 to 2,689 s each on 32 vCPUs (Intel Xeon).", "LAK transmission in our DFT code, 2 runs (138 atoms): 2,374 to 3,707 s each on 32 vCPUs (AMD EPYC, AMD EPYC 9755).", "r²SCAN relaxation of a bicrystal and its third vector, in our DFT code, 2 runs (68 atoms): 58 to 215 s each on 16 vCPUs (AMD EPYC, Intel Xeon)."]}